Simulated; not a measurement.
{"formula": "La3CoSn", "space_group": "P-1", "property": "relaxed structure and formation energy", "method": {"name": "r²SCAN", "program": "dft", "known_error": "On alloys and other crystals with few anions or none in our tests, it missed measured formation enthalpies by 0.05 eV per atom and volumes by 1.5% on average. Its competing phases and elements may have used any of our builds. Put on one zero, their energies agreed within 0.13 meV per atom in nine of ten, but about one magnetic run in fifty ended in another state."}, "notes": ["A learned potential took the relaxation's first steps, and DFT finished it. No distortion of lower symmetry was looked for, except any that an order of spins or orbitals brings, so the crystal may be unstable against one.", "The values with spin–orbit coupling rest on a further run, with no atom moved. All the others leave it out.", "The hull is built from a list of measured and predicted phases of these elements, in the same method. Most of those were relaxed by a learned potential and then loosely by DFT, which in a few left the potential's cell as it was.", "In our tests the cohesive energies of 22 transition metals missed by 0.4 eV per atom on average, and a compound carries its elements' errors in proportion.", "The states at the Fermi level are averaged over about 0.1 eV.", "A label such as La1 counts that element's sites, in the structure's order.", "The formation energy is relative to double hcp La, ferromagnetic fcc Co (lower in r²SCAN than its usual form) and grey Sn.", "r²SCAN puts the magnetic metals Cr, Fe and Co too low in energy beside many of their compounds, so one that has been made can seem unstable, most of all where that element is among its competing phases. In our tests, the formation energies of CoSb, Co₂P, Zr₂Co, HfCo₂, FeGe, FeSi and Cr₃Si lay about 0.1 to 0.2 eV per atom above measured ones, but those of Pt's alloys with Cr or Fe (CrPt₃, FePt, FePt₃ and Fe₃Pt) lay about as far below. r²SCAN puts grey tin, the reference for Sn, about 0.1 eV per atom too far below white tin, the metal (against the real difference in Mehl et al., arXiv:2010.07168). So a metal's formation energy can be about 0.1 eV too high for each Sn atom, as our fit to measured intermetallics also finds, with a wide scatter. That changes its energy above the hull only where elemental Sn is a competing phase."], "caution": "Some of these results are doubtful; see the notes after them.", "structure": {"cell": {"a": 6.191, "b": 6.935, "c": 7.079, "alpha": 84.57, "beta": 88.35, "gamma": 69.8}, "sites": [["La", "2i", 0.1991, 0.3228, 0.2108], ["La", "2i", 0.2559, 0.8058, 0.0313], ["La", "2i", 0.2756, 0.7603, 0.5191], ["Co", "2i", 0.4057, 0.5266, 0.7937], ["Sn", "2i", 0.2374, 0.2283, 0.7239]], "relaxed_in": "r²SCAN", "before_relaxation": {"source": "a calculated one from the Alexandria database", "space_group": "P-1", "cell": {"a": 6.109, "b": 6.89, "c": 7.106, "alpha": 84.47, "beta": 88.08, "gamma": 72.39}, "sites": [["La", "2i", 0.1914, 0.3326, 0.2041], ["La", "2i", 0.2606, 0.8164, 0.0382], ["La", "2i", 0.2821, 0.761, 0.5215], ["Co", "2i", 0.4101, 0.517, 0.8137], ["Sn", "2i", 0.2271, 0.2311, 0.7123]]}}, "values": {"formation_energy_eV_per_atom": -0.418, "energy_above_hull_meV_per_atom": 72, "cohesive_energy_eV_per_atom": 4.37, "band_gap_eV": 0.0, "states_at_fermi_level_per_eV_per_atom": 0.69, "unenhanced_sommerfeld_coefficient_mJ_per_K2_per_mol_of_atoms": 1.63, "density_g_per_cm3": 6.95, "volume_Å3_per_atom": 28.4, "magnetic_order": "none", "formation_energy_with_spin_orbit_eV_per_atom": -0.418, "band_gap_with_spin_orbit_eV": 0.0, "states_at_fermi_level_with_spin_orbit_per_eV_per_atom": 0.69, "dimensions_of_bonding": 3, "is_polar": false, "nearest_neighbours_Å": {"La–Co": 2.38, "Co–Sn": 2.71}, "neighbours": {"La1": "3 Co (1 at 2.97, 1 at 3.52 and 1 at 3.55 Å), 3 Sn (1 at 3.41, 1 at 3.56 and 1 at 3.63 Å) and 9 La at 3.60 to 4.17 Å [1 more Sn at 4.19 Å]", "La2": "2 Co at 2.59 and 2.74 Å (71° apart), 7 La at 3.38 to 3.82 Å and 3 Sn (1 at 3.45, 1 at 3.54 and 1 at 3.55 Å)", "La3": "2 Co at 2.38 and 3.26 Å, 6 La at 3.44 to 3.85 Å and 3 Sn (1 at 3.45, 1 at 3.61 and 1 at 3.63 Å) [1 more Sn at 3.92 Å]", "Co": "7 La at 2.38 to 3.55 Å, 1 Sn at 2.71 Å and 1 Co at 3.12 Å", "Sn": "1 Co at 2.71 Å and 9 La at 3.41 to 3.63 Å [1 more La at 3.92 Å]"}, "lowest_mixture_of_other_formulas": [{"formula": "La5CoSn2", "space_group": "Pbam", "share_of_atoms": 0.8, "formation_energy_eV_per_atom": -0.594, "structure_is_from": "Alexandria"}, {"formula": "LaCo", "space_group": "P6_3/mmc", "share_of_atoms": 0.2, "formation_energy_eV_per_atom": -0.07, "structure_is_from": "our own calculations"}], "energy_above_that_mixture_meV_per_atom": 72}, "notes_on_the_results": {"notes": ["Another structure of this formula, one from Alexandria in space group Pm-3m, lies 42 meV per atom below the crystal. That structure has a formation energy of −0.460 eV per atom and 29.4 Å³ per atom, and is listed with 5 atoms in its primitive cell. On its own mesh of k-points, that structure's gap is zero in r²SCAN.", "No lower state came from starting with parallel or opposed spins. The first, coarse run had moments, which died in the relaxation."]}, "run_times": {"relaxation_and_ground_state": ["The learned potential PET-OMat, first guess at the structure, which DFT may not use (10 atoms): 17 s on 4 vCPUs (Intel Xeon).", "r²SCAN single point (10 atoms, 36 k-points, spin-polarised): 79 s on 4 vCPUs (Intel Xeon).", "r²SCAN single point, 11 runs: from 13 s (10 atoms, 180 k-points, light settings) to 1.7 min (20 atoms, 96 k-points, spin-polarised, light settings) on 16 vCPUs (Intel Xeon), summing to 9.4 min.", "r²SCAN relaxation, 2 runs (10 atoms, 144 k-points, spin-polarised): 3.5 min (12 steps) and 3.7 min (11 steps) on 16 vCPUs (Intel Xeon).", "r²SCAN single point with band energies (10 atoms, 180 k-points, bands at 454 k-points): 54 s on 16 vCPUs (Intel Xeon).", "r²SCAN single point with density of states (10 atoms, 64 k-points, 512-point k-mesh for the density of states): 17 s on 16 vCPUs (Intel Xeon).", "r²SCAN+SOC single point with density of states (10 atoms, 64 k-points, 512-point k-mesh for the density of states): 3.1 min on 16 vCPUs (Intel Xeon).", "Together these used 5.7 vCPU-hours."]}}